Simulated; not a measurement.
{"formula": "LaBiOS2", "space_group": "P4/nmm", "property": "band gap", "method": {"name": "HSE06, without phonons or spin–orbit coupling, but for the values that name the coupling", "program": "dft", "known_error": "In our tests on 56 compounds of Tl, Pb or Bi, HSE06 without spin–orbit coupling missed the measured gap by 0.5 eV on average, and was usually too wide."}, "notes": ["HSE06's band edges were sought on its k-mesh, at points where the ground state's bands lie at or near their edges, and where its own levels pointed to a narrower gap. So a place that symmetry doesn't fix is usually taken from those bands, and is only rough.", "The change that spin–orbit coupling makes to the gap is from HSE06 made self-consistent with it.", "The gap with the coupling is the one to compare with measurement.", "In our tests on 16 gaps under 4 eV, HSE06 with the coupling was 0.2 eV narrower than measured on average, and it can be 1 eV narrower in an ionic crystal.", "Coordinates of k are in the reciprocal axes of the conventional cell.", "The remaining notes are on the crystal's structure and ground state.", "The ground state's two gaps alone don't show whether spin–orbit coupling has inverted the bands."], "caution": "The crystal's structure or ground state is in some doubt; see the notes after the results.", "values": {"band_gap_eV": 1.24, "gap_type": "direct", "valence_top_at": "near k = (0.47, 0, 0)", "conduction_bottom_at": "near k = (0.47, 0, 0)", "least_direct_gap_eV": 1.24, "band_gap_with_spin_orbit_eV": 0.68, "least_direct_gap_with_spin_orbit_eV": 0.68}, "measured": ["The measured optical gap is 1 eV, from a Tauc plot that assumes a direct transition, at an unstated temperature, by diffuse reflectance, on a powder, taken here to be of the form with space group P4/nmm (Miura et al., arXiv:1508.01635, 2015).", "A measured optical gap includes the effect of vibrations, which usually narrow it, by as much as 1 eV in the widest gaps. The exciton's binding lowers it too, and only some calculations include that. It can lie above a calculated one where the gap is indirect or forbidden, or where it is read from a Tauc plot, which depends on the kind of transition that is assumed.", "Measured: band gap 1.0 eV (tetragonal layered, CeOBiS2 type, powder, diffuse reflectance).", "Measured: band gap 1.1 eV (layered BiS2-type, ceramic, 300 K, ultraviolet photoemission).", "Measured: optical gap 1.0 eV (from a Tauc plot that assumes a direct transition, at an unstated temperature, by diffuse reflectance, on a powder)."], "structure": {"origin_choice": 2, "cell": {"a": 4.031, "c": 13.976}, "sites": [["La", "2c", 0.25, 0.25, 0.0895], ["Bi", "2c", 0.25, 0.25, 0.6303], ["O", "2a", 0.75, 0.25, 0], ["S", "2c", 0.25, 0.25, 0.3902], ["S", "2c", 0.25, 0.25, 0.8084]], "relaxed_in": "r²SCAN+rVV10", "starting_structure": "a calculated one from the Materials Project"}, "ground_state": {"method": "r²SCAN+rVV10", "program": "dft", "energy_above_hull_meV_per_atom": 0, "band_gap_eV": 1.02, "band_gap_with_spin_orbit_eV": 0.48, "magnetic_order": "none"}, "notes_on_the_results": {"notes": ["The remaining notes are on the crystal's structure and ground state.", "Learned potentials relaxed some other structures of this formula and put them higher, and DFT didn't calculate them, so one may still be lower."]}, "run_times": {"this_property": ["HSE06 single point with band energies, 2 runs (10 atoms, bands at 1 k-point): 36 s (50 k-points) and 37 s (98 k-points) on 16 vCPUs (AMD EPYC).", "HSE06+SOC single point with band energies (10 atoms, 50 k-points, bands at 1 k-point): 4.3 min on 16 vCPUs (AMD EPYC).", "Together these used 89 vCPU-minutes."]}}